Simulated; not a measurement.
{"formula": "Pd2SnBi", "space_group": "Pbcm", "property": "Bader charges", "method": {"name": "r²SCAN, with Bader's analysis of the density", "program": "our DFT code", "known_error": "In our tests on over 100 crystals, our DFT code's and VASP's mean charges of an element differed by 0.01 e in the median, and by about 0.3 e at most, in perchlorates, where our DFT code's match a calculation with all the electrons."}, "notes": ["Sites are numbered by element in the order of the structure's list, and are given only where an element's atoms differ by 0.05 e or more.", "A Bader charge is not an oxidation state: in a salt it's usually smaller, and in an alloy it also counts how the atoms share the space.", "Our own script averages the atoms' charges, and gives any maximum of the density on a bond between two like atoms of a non-metal or metalloid to those atoms.", "Electrons between the atoms, as in an electride, count as an atom's unless the density has a maximum there.", "The values leave out spin–orbit coupling."], "structure": {"cell": {"a": 8.344, "b": 7.215, "c": 5.674}, "sites": [["Pd", "4c", 0.1105, 0.25, 0], ["Pd", "4c", 0.6392, 0.25, 0], ["Sn", "4d", 0.1243, 0.5786, 0.25], ["Bi", "4d", 0.3733, 0.0869, 0.25]], "relaxed_in": "r²SCAN", "starting_structure": "a calculated one from the Alexandria database"}, "values": {"mean_charges_e": {"Pd": -0.52, "Sn": 0.64, "Bi": 0.4}, "charges_of_unlike_sites_e": {"Pd1": -0.55, "Pd2": -0.5}, "mean_basin_volumes_Å3": {"Pd": 19.7, "Sn": 20.8, "Bi": 25.2}}, "ground_state": {"method": "r²SCAN", "program": "our DFT code", "energy_above_hull_meV_per_atom": 18, "magnetic_order": "none"}, "run_times": {"this_property": ["Our DFT code, r²SCAN single point with Bader charges (16 atoms, 280 k-points): 21 s on 16 vCPUs (Intel Xeon)."]}}